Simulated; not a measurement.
{"formula": "CdGeAsP", "space_group": "Cc", "property": "point defect", "of": {"defect": "O on P's site"}, "method": {"name": "HSE06 supercell at one k-point, with the atoms held where r²SCAN left them after a search in PBEsol, and corrected for its size", "program": "VASP 6.6.1, with our DFT code for the band gap and the permittivities, and pydefect 0.10.1 for the correction", "known_error": "Twenty donors' levels were 0.13 eV from measured ones on average, but the eight deeper than 0.1 eV were 0.3 off and the worst 1.2."}, "notes": ["Charges from +1 to −1 were calculated, in a supercell of 48 atoms whose images lie 10.8 Å apart. There, at one mean-value k-point, away from Γ, VASP relaxed nine defect structures with PBEsol, and then, with r²SCAN, the best at each charge that the defect held. A relaxation stops, often at its first step in the second functional, once it is predicted to gain under 4 meV more in the first or 8 meV in the second, and that gain is counted. One that runs out of steps may have up to 50 meV left. The size correction (after Kumagai and Oba) uses a static permittivity of 14.8 to 14.9 by axis.", "Only the nearest neighbours are listed, so longer bonds may be left out."], "values": {"host_band_gap_eV": 1.03, "stable_charges": [1, -1], "further_charges_may_be_stable": true, "transition_levels": [{"charges": "+1/-1", "above_valence_band_eV": 0.64, "below_conduction_band_eV": 0.39}]}, "structure": {"cell": {"a": 8.302, "b": 8.304, "c": 6.871, "beta": 126.49}, "sites": [["Cd", "4a", 0, 0.1343, 0], ["Ge", "4a", 0.0128, 0.3795, 0.5005], ["As", "4a", 0.1481, 0.1378, 0.7493], ["P", "4a", 0.1182, 0.3931, 0.2513]], "relaxed_in": "r²SCAN", "starting_structure": "a calculated one from the Open Quantum Materials Database"}, "ground_state": {"method": "r²SCAN", "program": "our DFT code", "energy_above_hull_meV_per_atom": 3, "magnetic_order": "none"}, "notes_on_the_results": {"notes": ["VASP then ran HSE06 on three of the defect's structures and on the perfect cell, with the atoms held. Those are the states that were stable in r²SCAN or might become so, and the hybrid hasn't tested any other charge. The valence-band top is the perfect cell's highest level, moved by r²SCAN's step from its k-point to the true top, and the gap of 1.0 eV is HSE06's by our DFT code.", "As the Fermi level rises through the gap, the defect's charge goes from +1 to −1. (+1/−1) lies 0.64 eV above the valence-band top and 0.39 eV below the conduction-band bottom. It takes more than one electron at once, but there the charge 0 lies 0.05 eV higher, so near that a negative U isn't shown.", "Counting from the valence-band top, the study from r²SCAN's energies, in the same gap, has (+1/0) at 0.52 eV; (0/−1) at 0.55 eV.", "At a charge of +1, it has 2 Ge at 1.96 Å and 1 Cd at 2.75 Å, where P had 2 Ge at 2.35 Å and 2 Cd at 2.56 Å (of which 1 Cd is now 2.82 Å away), and lies 0.3 Å off the site. At a charge of −1, it has 1 Ge at 1.81 Å and 2 Cd at 2.30 Å, where P had 2 Ge at 2.35 Å and 2 Cd at 2.56 Å (of which 1 Ge is now 2.78 Å away), and lies 0.7 Å off the site.", "The remaining notes are on the crystal's structure and ground state.", "At its size, the gap in r²SCAN is typically 20 to 40% too narrow, by our tests, and can be under half the real one."]}, "run_times": {"this_property": ["Our DFT code, r²SCAN single point (8 atoms, 60 k-points): 8 s on 4 vCPUs (AMD EPYC).", "Our DFT code, HSE06 single point with band energies (8 atoms, 75 k-points, bands at 3 k-points): 78 s on 16 vCPUs (AMD EPYC).", "Our DFT code, r²SCAN single point with band energies (8 atoms, 5×5×5 k-mesh, bands at 4 k-points): 14 s on 4 vCPUs (AMD EPYC).", "Our DFT code, r²SCAN DFPT Γ-point phonons, permittivity and Born charges with their ground state (8 atoms, 200 k-points, further k-points of its own for the field's response): 4.7 min on 16 vCPUs (AMD EPYC).", "pydefect, finite-size charge corrections, 10 runs: 2 to 3 s each on 4 vCPUs, summing to 21 s.", "Its runs, timed or not, include those on the perfect crystal, and the semilocal search for the defect's structures."]}}